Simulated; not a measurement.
{"formula": "SrCr4S7", "space_group": "P2_1", "property": "electric field gradients and quadrupole couplings", "method": {"name": "r²SCAN", "program": "dft", "known_error": "In our tests on 74 crystals, none a known magnet or with a U, 83 quadrupole couplings lay typically 10% from the measured ones, but small ones can be far off, and in four salts with nearly degenerate d orbitals Fe's Mössbauer splittings were mostly 1.6 to 3 times too large."}, "notes": ["The gradients are for atoms at rest. Vzz is the tensor's principal value of largest size. A coupling is the size of eQVzz/h, for the isotope's tabulated quadrupole moment Q (Stone, IAEA, INDC(NDS)-0833, 2021). A site's number counts its element's sites in the structure's order.", "The gradients are those of the magnetic state, whose order, uneven filling of the orbitals or slight distortion can give a site a gradient or an asymmetry that the structure's symmetry forbids. Where it makes a site's atoms differ, the largest is given. An NQR line leaves out the hyperfine field of that order, which would split it.", "The remaining notes are on the crystal's structure and ground state.", "r²SCAN can choose the wrong magnetic order, or give one to a crystal that really has none."], "caution": "Some of these results are doubtful; see the notes after them.", "values": {"sites": {"Sr1": {"Vzz_1e21_V_per_m2": -3.48, "asymmetry": 0.54, "isotope": "87Sr", "quadrupole_coupling_size_MHz": 25.7, "highest_NQR_line_MHz": 4.18}, "Sr2": {"Vzz_1e21_V_per_m2": -2.89, "asymmetry": 0.98, "isotope": "87Sr", "quadrupole_coupling_size_MHz": 21.3, "highest_NQR_line_MHz": 3.26}, "Cr1": {"Vzz_1e21_V_per_m2": 1.21, "asymmetry": 0.96, "isotope": "53Cr", "quadrupole_coupling_size_MHz": 4.4, "highest_NQR_line_MHz": 2.52}, "Cr2": {"Vzz_1e21_V_per_m2": -1.27, "asymmetry": 0.77, "isotope": "53Cr", "quadrupole_coupling_size_MHz": 4.61, "highest_NQR_line_MHz": 2.52}, "Cr3": {"Vzz_1e21_V_per_m2": 1.09, "asymmetry": 0.68, "isotope": "53Cr", "quadrupole_coupling_size_MHz": 3.94, "highest_NQR_line_MHz": 2.11}, "Cr4": {"Vzz_1e21_V_per_m2": 1.74, "asymmetry": 0.97, "isotope": "53Cr", "quadrupole_coupling_size_MHz": 6.33, "highest_NQR_line_MHz": 3.62}, "Cr5": {"Vzz_1e21_V_per_m2": -2.07, "asymmetry": 0.72, "isotope": "53Cr", "quadrupole_coupling_size_MHz": 7.5, "highest_NQR_line_MHz": 4.06}, "Cr6": {"Vzz_1e21_V_per_m2": -1.23, "asymmetry": 0.97, "isotope": "53Cr", "quadrupole_coupling_size_MHz": 4.47, "highest_NQR_line_MHz": 2.56}, "Cr7": {"Vzz_1e21_V_per_m2": -1.85, "asymmetry": 0.86, "isotope": "53Cr", "quadrupole_coupling_size_MHz": 6.7, "highest_NQR_line_MHz": 3.73}, "Cr8": {"Vzz_1e21_V_per_m2": -1.29, "asymmetry": 0.88, "isotope": "53Cr", "quadrupole_coupling_size_MHz": 4.67, "highest_NQR_line_MHz": 2.62}, "S1": {"Vzz_1e21_V_per_m2": 2.35, "asymmetry": 0.76, "Vzz_axis": "at 27° to its shortest bond (to Cr)", "isotope": "33S", "quadrupole_coupling_size_MHz": 3.94, "highest_NQR_line_MHz": 2.15}, "S2": {"Vzz_1e21_V_per_m2": -1.3, "asymmetry": 0.87, "Vzz_axis": "at 79° to its shortest bond (to Cr)", "isotope": "33S", "quadrupole_coupling_size_MHz": 2.18, "highest_NQR_line_MHz": 1.22}, "S3": {"Vzz_1e21_V_per_m2": -6.28, "asymmetry": 0.48, "Vzz_axis": "at 88° to its shortest bond (to Cr)", "isotope": "33S", "quadrupole_coupling_size_MHz": 10.5, "highest_NQR_line_MHz": 5.47}, "S4": {"Vzz_1e21_V_per_m2": 3.53, "asymmetry": 0.48, "Vzz_axis": "towards a neighbouring Cr", "isotope": "33S", "quadrupole_coupling_size_MHz": 5.92, "highest_NQR_line_MHz": 3.07}, "S5": {"Vzz_1e21_V_per_m2": -1.53, "asymmetry": 0.73, "Vzz_axis": "at 46° to its shortest bond (to Cr)", "isotope": "33S", "quadrupole_coupling_size_MHz": 2.57, "highest_NQR_line_MHz": 1.39}, "S6": {"Vzz_1e21_V_per_m2": 3.06, "asymmetry": 0.31, "Vzz_axis": "towards a neighbouring Cr", "isotope": "33S", "quadrupole_coupling_size_MHz": 5.14, "highest_NQR_line_MHz": 2.61}, "S7": {"Vzz_1e21_V_per_m2": 2.54, "asymmetry": 0.38, "Vzz_axis": "towards a neighbouring Cr", "isotope": "33S", "quadrupole_coupling_size_MHz": 4.26, "highest_NQR_line_MHz": 2.18}, "S8": {"Vzz_1e21_V_per_m2": 2.49, "asymmetry": 0.32, "Vzz_axis": "towards a neighbouring Cr", "isotope": "33S", "quadrupole_coupling_size_MHz": 4.17, "highest_NQR_line_MHz": 2.12}, "S9": {"Vzz_1e21_V_per_m2": 3.44, "asymmetry": 0.34, "Vzz_axis": "towards a neighbouring Cr", "isotope": "33S", "quadrupole_coupling_size_MHz": 5.77, "highest_NQR_line_MHz": 2.94}, "S10": {"Vzz_1e21_V_per_m2": -1.43, "asymmetry": 0.74, "Vzz_axis": "at 46° to its shortest bond (to Cr)", "isotope": "33S", "quadrupole_coupling_size_MHz": 2.4, "highest_NQR_line_MHz": 1.3}, "S11": {"Vzz_1e21_V_per_m2": 3.14, "asymmetry": 0.43, "Vzz_axis": "towards a neighbouring Cr", "isotope": "33S", "quadrupole_coupling_size_MHz": 5.27, "highest_NQR_line_MHz": 2.71}, "S12": {"Vzz_1e21_V_per_m2": -6.6, "asymmetry": 0.39, "Vzz_axis": "at 84° to its shortest bond (to Cr)", "isotope": "33S", "quadrupole_coupling_size_MHz": 11.1, "highest_NQR_line_MHz": 5.68}, "S13": {"Vzz_1e21_V_per_m2": 1.65, "asymmetry": 0.88, "Vzz_axis": "at 77° to its shortest bond (to Cr)", "isotope": "33S", "quadrupole_coupling_size_MHz": 2.76, "highest_NQR_line_MHz": 1.55}, "S14": {"Vzz_1e21_V_per_m2": 2.13, "asymmetry": 0.73, "Vzz_axis": "at 28° to its shortest bond (to Cr)", "isotope": "33S", "quadrupole_coupling_size_MHz": 3.57, "highest_NQR_line_MHz": 1.94}}}, "structure": {"cell": {"a": 5.955, "b": 22.547, "c": 6.749, "beta": 90.23}, "sites": [["Sr", "2a", 0.1669, 0, 0.0984], ["Sr", "2a", 0.3212, 0.6627, 0.8514], ["Cr", "2a", 0.0045, 0.3372, 0.66], ["Cr", "2a", 0.0146, 0.7046, 0.3376], ["Cr", "2a", 0.027, 0.3322, 0.1648], ["Cr", "2a", 0.1466, 0.5795, 0.362], ["Cr", "2a", 0.3658, 0.0831, 0.6283], ["Cr", "2a", 0.4769, 0.3304, 0.9109], ["Cr", "2a", 0.4793, 0.958, 0.5978], ["Cr", "2a", 0.4968, 0.3256, 0.4144], ["S", "2a", 0.0978, 0.1358, 0.4177], ["S", "2a", 0.1046, 0.1231, 0.8836], ["S", "2a", 0.1228, 0.0018, 0.5908], ["S", "2a", 0.1588, 0.7707, 0.5897], ["S", "2a", 0.1635, 0.395, 0.9139], ["S", "2a", 0.1637, 0.7759, 0.0882], ["S", "2a", 0.1901, 0.3931, 0.4122], ["S", "2a", 0.312, 0.2701, 0.6623], ["S", "2a", 0.3302, 0.8865, 0.8363], ["S", "2a", 0.3398, 0.2674, 0.1602], ["S", "2a", 0.342, 0.8923, 0.3356], ["S", "2a", 0.3762, 0.662, 0.3123], ["S", "2a", 0.3973, 0.5396, 0.6191], ["S", "2a", 0.4007, 0.5247, 0.1499]], "relaxed_in": "r²SCAN", "starting_structure": "a calculated one from the Open Quantum Materials Database"}, "ground_state": {"method": "r²SCAN", "program": "dft", "energy_above_hull_meV_per_atom": 28, "magnetic_order": "antiferromagnetic"}, "notes_on_the_results": {"notes": ["By Löwdin's projections, S12's p orbital along the axis of Vzz holds 1.70 electrons, and the two across it 1.51 each on average; S3's p orbital along the axis of Vzz holds 1.69 electrons, and the two across it 1.51 each on average; S4's p orbital along the axis of Vzz holds 1.52 electrons, and the two across it 1.61 each on average. These counts move charge from anions to cations, so they compare only between sites with like neighbours, and to about 0.03 electron. In our tests an imbalance of under 0.2 electron followed the gradient poorly.", "Where the asymmetry is near 1, Vzz's sign and axis say little.", "The remaining notes are on the crystal's structure and ground state.", "The crystal's relaxation began in space group P2_1/c with 48 atoms in the primitive cell, and didn't keep that symmetry.", "Without a U, the gap in r²SCAN of a compound with moments on an open d shell can be several times too narrow."]}, "run_times": {"this_property": ["r²SCAN single point with electric field gradients (96 atoms, 24 k-points, spin-polarised): 29 min on 16 vCPUs (Intel Xeon).", "r²SCAN single point (96 atoms, 24 k-points, spin-polarised): 12 min on 16 vCPUs (AMD EPYC).", "Together these used 11 vCPU-hours."]}}